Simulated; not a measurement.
{"formula": "CoSO4", "space_group": "Cmcm", "property": "band gap", "method": {"name": "HSE06, without phonons or spin–orbit coupling", "program": "dft", "known_error": "In our tests on 44 magnetic insulators of 3d metals, HSE06 missed the measured gap, mostly an edge of absorption, by 0.7 eV on average, and was usually too wide."}, "notes": ["Whether the gap is direct is judged in the zone of the magnetic cell, which is twice as large as the crystal's primitive cell and folds its bands.", "Excitations within a partly filled d shell can absorb light far below this gap.", "The remaining notes are on the crystal's structure and ground state.", "r²SCAN+U can choose the wrong magnetic order, or give one to a crystal that really has none."], "values": {"band_gap_eV": 4.86, "gap_type": "direct", "least_direct_gap_eV": 4.86, "sizes_of_the_largest_moments_within_atomic_spheres_μB": {"Co": 2.63}}, "measured": ["Measured: ordered moment 3.3 μB (CrVO4 type, for Co)."], "structure": {"cell": {"a": 5.19, "b": 7.905, "c": 6.536}, "sites": [["Co", "4a", 0, 0, 0], ["S", "4c", 0, 0.3508, 0.25], ["O", "8f", 0, 0.2503, 0.0624], ["O", "8g", 0.2348, 0.4616, 0.25]], "relaxed_in": "r²SCAN+U (U = 2.3 eV on Co)", "starting_structure": "a calculated one from the Materials Project"}, "ground_state": {"method": "r²SCAN+U", "program": "dft", "energy_above_hull_meV_per_atom": 0, "band_gap_eV": 3.64, "magnetic_order": "antiferromagnetic"}, "run_times": {"this_property": ["HSE06 single point (24 atoms, 24 k-points, spin-polarised): 20 s on 16 vCPUs (AMD EPYC)."]}}